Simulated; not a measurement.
{"formula": "C13H18O6", "space_group": "C2", "property": "band gap", "method": {"name": "HSE06, without phonons or spin–orbit coupling, but for the values that name the coupling", "program": "dft", "known_error": "In our tests on crystals of molecules or rare-gas atoms, HSE06's gap was 2 to 4.6 eV narrower than our G₀W₀'s and 3.8 narrower than one measured band gap, though 0.3 above one edge of absorption."}, "notes": ["Coordinates of k are in the reciprocal axes of the conventional cell."], "values": {"band_gap_eV": 4.66, "gap_type": "indirect, but nearly direct", "valence_top_at": "Γ", "conduction_bottom_at": "zone-boundary point k = (1, 0, 0)", "least_direct_gap_eV": 4.67, "least_direct_gap_at": "Γ", "band_gap_with_spin_orbit_eV": 4.66}, "structure": {"cell": {"a": 14.413, "b": 12.285, "c": 7.146, "beta": 96.01}, "sites": [["C", "4c", -0.003, 0, 0.2447], ["C", "4c", 0.0182, 0.803, 0.2675], ["C", "4c", 0.0244, 0.4258, 0.7426], ["C", "4c", 0.0534, 0.9142, 0.2886], ["C", "4c", 0.1094, 0.6878, 0.8135], ["C", "4c", 0.1216, 0.1264, 0.2948], ["C", "4c", 0.1396, 0.2196, 0.015], ["C", "4c", 0.1533, 0.9283, 0.3707], ["C", "4c", 0.1695, 0.0453, 0.4273], ["C", "4c", 0.1801, 0.3923, 0.6903], ["C", "4c", 0.2199, 0.0828, 0.5815], ["C", "4c", 0.2199, 0.8907, 0.2272], ["C", "4c", 0.2293, 0.5202, 0.2617], ["H", "4c", 0.0137, 0.4351, 0.1352], ["H", "4c", 0.0073, 0.493, 0.6461], ["H", "4c", 0.0072, 0.3489, 0.6719], ["H", "4c", 0.0759, 0.9906, 0.8072], ["H", "4c", 0.0651, 0.2372, 0.9951], ["H", "4c", 0.0721, 0.638, 0.9074], ["H", "4c", 0.1041, 0.6515, 0.6734], ["H", "4c", 0.1256, 0.2085, 0.3532], ["H", "4c", 0.1768, 0.2886, 0.0845], ["H", "4c", 0.1543, 0.5351, 0.2584], ["H", "4c", 0.1658, 0.8755, 0.494], ["H", "4c", 0.1634, 0.2056, 0.8774], ["H", "4c", 0.182, 0.6958, 0.869], ["H", "4c", 0.2023, 0.8061, 0.1902], ["H", "4c", 0.2104, 0.9393, 0.0995], ["H", "4c", 0.225, 0.171, 0.5943], ["H", "4c", 0.2415, 0.4329, 0.2732], ["H", "4c", 0.251, 0.0489, 0.8737], ["O", "4c", 0.0218, 0.1049, 0.2617], ["O", "4c", 0.0654, 0.7225, 0.3105], ["O", "4c", 0.0723, 0.7963, 0.8028], ["O", "4c", 0.1222, 0.4295, 0.8113], ["O", "4c", 0.1529, 0.3608, 0.5332], ["O", "4c", 0.1581, 0.1225, 0.121]], "relaxed_in": "r²SCAN+rVV10", "starting_structure": "a measured one from the Crystallography Open Database"}, "ground_state": {"method": "r²SCAN+rVV10", "program": "dft", "energy_above_hull_meV_per_atom": 223, "band_gap_eV": 3.73, "magnetic_order": "none"}, "notes_on_the_results": {"notes": ["Spin–orbit coupling doesn't change the gap in r²SCAN on this structure, and so is taken not to change HSE06's.", "The remaining notes are on the crystal's structure and ground state.", "Its volume ends 6% smaller than in the measured structure from which it began. The calculation leaves out thermal and zero-point expansion."]}, "run_times": {"this_property": ["HSE06 single point with band energies (74 atoms, 8 k-points, bands at 2 k-points): 27 s on 16 vCPUs (AMD EPYC).", "r²SCAN single point, 2 runs (74 atoms): 13 s (16 k-points) and 43 s (64 k-points) on 16 vCPUs (Intel Xeon).", "r²SCAN single point with band energies, 2 runs (74 atoms, 16 k-points): 33 s (bands at 19 k-points) and 66 s (bands at 58 k-points) on 16 vCPUs (Intel Xeon).", "r²SCAN+SOC single point with band energies (74 atoms, 16 k-points, with a search for the band edges over many further k-points): 2.3 min on 16 vCPUs (Intel Xeon).", "Together these used 86 vCPU-minutes.", "Of these, the runs added for a study of the band edges with spin–orbit coupling (methods run: r²SCAN, r²SCAN+SOC) used 79 vCPU-minutes.", "A calculation may also rest on runs that weren't added for it."]}}